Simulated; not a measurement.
{"material": "Cu₃Au(111) on AlN(11−20) (wurtzite structure)", "family": "metal films on covalent crystals", "design": {"metal": "Cu3Au(111)", "substrate": "AlN(11-20)"}, "interface": "Cu₃Au(111) on AlN(11−20) (wurtzite structure)", "metal_structure": "L1₂", "model": "A clean film on a clean face, at 0 K. It is strained to a common cell with at least six of its atoms to a layer, and never to a smaller one or a multiple of that, even where the two lattices match, so it usually meets the face at many different sites. The work of adhesion is the work to part them, or twice the metal's surface energy if that is less. The contact angle follows from it by the Young–Dupré equation.", "method": "r²SCAN+rVV10 with PAW at 450 eV, in the DFT code. The learned potential PET-MAD searched for the face's reconstruction and the film's placing, and DFT relaxed the lowest that it found, with the ceramic's lower half held and the film's outer layers rigid. There is no dipole correction. Each material's crystal and surface energy, and an insulator's band edges, were calculated once beforehand, and aren't among this design's timed runs.", "check_against_measurements": {"summary": "This method failed its check. The work of adhesion was compared with published wetting, mostly read at second hand. Nearly all is of liquid drops, whose works were divided by 0.78, the median ratio of the liquids' measured tensions to the calculated surface energies. On 27 pairs, changes were 0.65 J/m² off, where 0.45 was allowed and predicting none gives 0.61, and the values were 0.7 J/m² too high on average, perhaps because the measured faces were oxidised. Changes of metal on one crystal were 0.44 off, against 0.70, and changes of crystal 0.92, against 0.36. The angle was not scored, and the height and the barrier are unchecked. Only six of the listed crystals were compared, and no film of Sb, Bi or a compound.", "properties": {}}, "known_limit": "The work to part is the strained film's, while the metal's surface energy is the unstrained one. The contact angle, the cap on the work of adhesion and any interface energy therefore mix the two, and may be biased where the strain changes the film's area by over 5%, as it does in this cell. The size of that bias wasn't calculated.", "warnings": ["The film is perfectly ordered, and none of its elements is let gather at a face. Its contact angle is only formal."], "work_of_adhesion_J_per_m2": 1.58, "work_to_part_J_per_m2": 1.58, "work_to_part_before_sides_relax_J_per_m2": 2.36, "work_to_part_by_PET_MAD_J_per_m2": 1.18, "given_back_as_sides_relax_J_per_m2": {"film": 0.42, "ceramic": 0.36}, "contact_angle_degrees": 92, "metal_surface_energy_J_per_m2": 1.63, "ceramic_surface_energy_mean_of_both_faces_J_per_m2": 2.71, "first_layer_above_highest_ceramic_atom_angstrom": 2.09, "first_layer_to_nearest_ceramic_atom": {"Au–Al": {"least_angstrom": 2.56, "mean_angstrom": 2.72, "film_atoms": 6, "film_atoms_near_the_least": 6, "near_means_within_angstrom": 0.35}, "Au–N": {"least_angstrom": 2.43, "mean_angstrom": 2.89, "film_atoms": 6, "film_atoms_near_the_least": 1, "near_means_within_angstrom": 0.35}, "Cu–Al": {"least_angstrom": 2.51, "mean_angstrom": 2.68, "film_atoms": 18, "film_atoms_near_the_least": 16, "near_means_within_angstrom": 0.35}, "Cu–N": {"least_angstrom": 1.96, "mean_angstrom": 2.54, "film_atoms": 18, "film_atoms_near_the_least": 9, "near_means_within_angstrom": 0.35}}, "in_the_top_angstrom_of_a_cell_of_the_bare_face": "2 N and 2 Al", "area_angstrom2": 133.6, "film_principal_strains": [-0.0159, -0.0537], "angle_as_laid_between_film_shortest_in_plane_bond_and_face_shortest_repeat_degrees": 0.0, "k_mesh": [5, 1, 1], "electron_barrier_with_HSE06_edges_eV": 3.09, "ceramic_HSE06_gap_on_its_mesh_eV": 5.63, "barrier_range_over_the_middle_atoms_eV": 0.18, "barrier_definition": "The bulk's HSE06 conduction edge, lined up on the electrostatic potential at the slab's middle atoms, less the slab's r²SCAN+rVV10 Fermi level. The range is the span of those atoms' line-ups. That span is between single sites of a thin, relaxed slab, and isn't the mean's error. In 173 test designs the innermost atoms alone moved the mean by at most about 0.25 eV.", "bulk_HSE06_and_r2SCAN_edges_seconds_on_16_CPUs": 20, "crystals": ["Cu₃Au is indexed in Pm-3m, with a = 3.716 Å, as DFT relaxed it. It started from the Crystallography Open Database's entry 9013496, which PET-MAD relaxed first."], "structure_relaxed_by_PET_MAD": {"cell_angstrom": [[0.0, 4.973, 0.0], [-26.872, 0.0, 0.0], [0.0, 0.0, 27.577]], "elements": ["Al", "Al", "Al", "Al", "Al", "Al", "Al", "Al", "Al", "Al", "N", "N", "N", "N", "N", "N", "N", "N", "N", "N", "Al", "Al", "Al", "Al", "Al", "N", "N", "N", "N", "N", "Al", "Al", "Al", "Al", "Al", "N", "N", "N", "N", "N", "Al", "Al", "Al", "Al", "Al", "N", "N", "N", "N", "N", "Al", "Al", "Al", "Al", "Al", "N", "N", "N", "N", "N", "Al", "Al", "Al", "Al", "Al", "Al", "Al", "Al", "Al", "Al", "N", "N", "N", "N", "N", "N", "N", "N", "N", "N", "Al", "Al", "Al", "Al", "Al", "Al", "Al", "Al", "Al", "Al", "N", "N", "N", "N", "N", "N", "N", "N", "N", "N", "Al", "Al", "Al", "Al", "Al", "N", "N", "N", "N", "N", "Al", "Al", "Al", "Al", "Al", "N", "N", "N", "N", "N", "Cu", "Cu", "Cu", "Cu", "Cu", "Cu", "Cu", "Cu", "Cu", "Cu", "Cu", "Cu", "Cu", "Cu", "Cu", "Cu", "Cu", "Cu", "Au", "Au", "Au", "Au", "Au", "Au", "Cu", "Cu", "Cu", "Cu", "Cu", "Cu", "Cu", "Cu", "Cu", "Cu", "Cu", "Cu", "Cu", "Cu", "Cu", "Cu", "Cu", "Cu", "Au", "Au", "Au", "Au", "Au", "Au", "Cu", "Cu", "Cu", "Cu", "Cu", "Cu", "Cu", "Cu", "Cu", "Cu", "Cu", "Cu", "Cu", "Cu", "Cu", "Cu", "Cu", "Cu", "Au", "Au", "Au", "Au", "Au", "Au", "Cu", "Cu", "Cu", "Cu", "Cu", "Cu", "Cu", "Cu", "Cu", "Cu", "Cu", "Cu", "Cu", "Cu", "Cu", "Cu", "Cu", "Cu", "Au", "Au", "Au", "Au", "Au", "Au"], "positions_angstrom": [[-0.736, 4.888, 5.665], [-6.111, 4.888, 5.665], [-11.485, 4.888, 5.665], [-16.86, 4.888, 5.665], [-22.234, 4.888, 5.665], [-4.64, 2.401, 5.665], [-10.015, 2.401, 5.665], [-15.389, 2.401, 5.665], [-20.764, 2.401, 5.665], [-26.138, 2.401, 5.665], [-0.895, 3.124, 5.5], [-6.269, 3.124, 5.5], [-11.644, 3.124, 5.5], [-17.018, 3.124, 5.5], [-22.393, 3.124, 5.5], [-4.481, 0.638, 5.5], [-9.856, 0.638, 5.5], [-15.23, 0.638, 5.5], [-20.605, 0.638, 5.5], [-25.979, 0.638, 5.5], [-3.575, 0.017, 6.987], [-8.949, 0.017, 6.987], [-14.324, 0.017, 6.987], [-19.698, 0.017, 6.987], [-25.073, 0.017, 6.987], [-3.582, 3.092, 7.018], [-8.956, 3.092, 7.018], [-14.33, 3.092, 7.018], [-19.705, 3.092, 7.018], [-25.079, 3.092, 7.018], [-1.8, 2.504, 6.987], [-7.175, 2.504, 6.987], [-12.549, 2.504, 6.987], [-17.924, 2.504, 6.987], [-23.298, 2.504, 6.987], [-1.794, 0.606, 7.019], [-7.168, 0.606, 7.019], [-12.542, 0.606, 7.019], [-17.917, 0.606, 7.019], [-23.291, 0.606, 7.019], [-0.896, 0.004, 8.59], [-6.27, 0.004, 8.59], [-11.645, 0.004, 8.59], [-17.019, 0.004, 8.59], [-22.394, 0.004, 8.59], [-0.896, 3.078, 8.59], [-6.27, 3.078, 8.59], [-11.645, 3.078, 8.59], [-17.019, 3.078, 8.59], [-22.394, 3.078, 8.59], [-4.479, 2.49, 8.59], [-9.853, 2.49, 8.59], [-15.228, 2.49, 8.59], [-20.602, 2.49, 8.59], [-25.976, 2.49, 8.59], [-4.479, 0.592, 8.59], [-9.853, 0.592, 8.59], [-15.228, 0.592, 8.59], [-20.602, 0.592, 8.59], [-25.976, 0.592, 8.59], [-3.592, -0.002, 10.146], [-8.942, -0.01, 10.126], [-14.326, 0.025, 10.128], [-19.704, 0.004, 10.135], [-25.086, -0.013, 10.128], [-1.802, 2.485, 10.133], [-7.152, 2.474, 10.14], [-12.54, 2.503, 10.133], [-17.911, 2.505, 10.14], [-23.3, 2.471, 10.12], [-3.594, 3.071, 10.159], [-8.944, 3.065, 10.138], [-14.332, 3.102, 10.142], [-19.702, 3.082, 10.126], [-25.087, 3.064, 10.141], [-1.801, 0.587, 10.142], [-7.151, 0.576, 10.156], [-12.537, 0.607, 10.136], [-17.914, 0.606, 10.148], [-23.292, 0.576, 10.142], [-0.914, -0.011, 11.699], [-6.264, -0.029, 11.73], [-11.622, 0.017, 11.679], [-17.005, 0.047, 11.7], [-22.398, -0.039, 11.697], [-4.467, 2.476, 11.743], [-9.845, 2.457, 11.684], [-15.22, 2.551, 11.716], [-20.618, 2.476, 11.655], [-25.994, 2.46, 11.691], [-0.889, 3.075, 11.695], [-6.254, 3.056, 11.724], [-11.608, 3.108, 11.685], [-17.005, 3.13, 11.721], [-22.395, 3.046, 11.683], [-4.487, 0.585, 11.733], [-9.847, 0.571, 11.691], [-15.235, 0.664, 11.687], [-20.617, 0.592, 11.711], [-26.011, 0.577, 11.686], [-3.562, 4.949, 13.226], [-8.939, 4.882, 13.179], [-14.256, 5.06, 13.147], [-19.676, 4.98, 13.208], [-25.096, 4.889, 13.149], [-3.526, 3.108, 13.239], [-8.939, 3.023, 13.221], [-14.262, 3.214, 13.183], [-19.682, 3.129, 13.121], [-25.062, 3.048, 13.182], [-1.789, 2.48, 13.208], [-7.189, 2.393, 13.188], [-12.553, 2.536, 13.168], [-17.937, 2.531, 13.213], [-23.336, 2.397, 13.165], [-1.819, 0.63, 13.222], [-7.22, 0.552, 13.215], [-12.524, 0.694, 13.161], [-17.918, 0.667, 13.236], [-23.355, 0.538, 13.193], [-25.358, 8.117, 15.206], [-47.821, 5.296, 15.611], [-34.411, 8.107, 15.641], [-29.877, 5.665, 15.608], [-43.51, 7.47, 15.679], [-38.816, 5.822, 15.056], [-27.563, 6.918, 15.561], [-49.961, 4.479, 14.918], [-36.644, 7.138, 14.853], [-32.03, 4.461, 15.513], [-45.639, 6.324, 15.41], [-41.4, 3.604, 15.152], [-25.379, 5.7, 15.62], [-47.778, 7.78, 14.611], [-34.274, 5.606, 15.301], [-29.877, 8.165, 15.396], [-43.524, 5.034, 14.733], [-38.925, 8.308, 15.617], [-27.575, 4.426, 15.023], [-49.864, 6.988, 15.701], [-36.651, 4.629, 15.614], [-32.128, 6.95, 15.218], [-45.641, 3.854, 15.693], [-41.333, 6.124, 15.576], [-26.799, 5.551, 17.682], [-49.147, 8.084, 17.816], [-35.691, 5.615, 17.74], [-31.251, 8.087, 17.637], [-44.672, 5.529, 17.643], [-40.255, 7.892, 17.662], [-28.999, 4.348, 17.599], [-24.567, 6.799, 17.77], [-37.969, 4.25, 17.834], [-33.485, 6.842, 17.621], [-46.925, 4.344, 17.84], [-42.426, 6.714, 17.857], [-26.754, 8.084, 17.577], [-49.191, 5.58, 17.788], [-35.774, 8.084, 17.734], [-31.265, 5.616, 17.691], [-44.683, 8.013, 17.866], [-40.152, 5.42, 17.725], [-29.012, 6.849, 17.738], [-24.507, 4.298, 17.575], [-37.961, 6.734, 17.443], [-33.495, 4.362, 17.72], [-46.943, 6.823, 17.62], [-42.448, 4.226, 17.515], [-28.245, 8.028, 19.931], [-50.639, 5.542, 19.931], [-37.203, 8.028, 19.931], [-32.724, 5.542, 19.931], [-46.16, 8.028, 19.931], [-41.681, 5.542, 19.931], [-26.006, 4.298, 19.931], [-48.4, 6.785, 19.931], [-34.963, 4.298, 19.931], [-30.485, 6.785, 19.931], [-43.921, 4.298, 19.931], [-39.442, 6.785, 19.931], [-28.245, 5.542, 19.931], [-50.639, 8.028, 19.931], [-37.203, 5.542, 19.931], [-32.724, 8.028, 19.931], [-46.16, 5.542, 19.931], [-41.681, 8.028, 19.931], [-26.006, 6.785, 19.931], [-48.4, 4.298, 19.931], [-34.963, 6.785, 19.931], [-30.485, 4.298, 19.931], [-43.921, 6.785, 19.931], [-39.442, 4.298, 19.931], [-25.259, 8.028, 22.077], [-47.653, 5.542, 22.077], [-34.217, 8.028, 22.077], [-29.738, 5.542, 22.077], [-43.174, 8.028, 22.077], [-38.696, 5.542, 22.077], [-27.499, 6.785, 22.077], [-49.892, 4.298, 22.077], [-36.456, 6.785, 22.077], [-31.978, 4.298, 22.077], [-45.414, 6.785, 22.077], [-40.935, 4.298, 22.077], [-25.259, 5.542, 22.077], [-47.653, 8.028, 22.077], [-34.217, 5.542, 22.077], [-29.738, 8.028, 22.077], [-43.174, 5.542, 22.077], [-38.696, 8.028, 22.077], [-27.499, 4.298, 22.077], [-49.892, 6.785, 22.077], [-36.456, 4.298, 22.077], [-31.978, 6.785, 22.077], [-45.414, 4.298, 22.077], [-40.935, 6.785, 22.077]]}, "structure_relaxed_by_DFT": {"cell_angstrom": [[0.0, 4.973, 0.0], [-26.872, 0.0, 0.0], [0.0, 0.0, 27.577]], "elements": ["Al", "Al", "Al", "Al", "Al", "Al", "Al", "Al", "Al", "Al", "N", "N", "N", "N", "N", "N", "N", "N", "N", "N", "Al", "Al", "Al", "Al", "Al", "N", "N", "N", "N", "N", "Al", "Al", "Al", "Al", "Al", "N", "N", "N", "N", "N", "Al", "Al", "Al", "Al", "Al", "N", "N", "N", "N", "N", "Al", "Al", "Al", "Al", "Al", "N", "N", "N", "N", "N", "Al", "Al", "Al", "Al", "Al", "Al", "Al", "Al", "Al", "Al", "N", "N", "N", "N", "N", "N", "N", "N", "N", "N", "Al", "Al", "Al", "Al", "Al", "Al", "Al", "Al", "Al", "Al", "N", "N", "N", "N", "N", "N", "N", "N", "N", "N", "Al", "Al", "Al", "Al", "Al", "N", "N", "N", "N", "N", "Al", "Al", "Al", "Al", "Al", "N", "N", "N", "N", "N", "Cu", "Cu", "Cu", "Cu", "Cu", "Cu", "Cu", "Cu", "Cu", "Cu", "Cu", "Cu", "Cu", "Cu", "Cu", "Cu", "Cu", "Cu", "Au", "Au", "Au", "Au", "Au", "Au", "Cu", "Cu", "Cu", "Cu", "Cu", "Cu", "Cu", "Cu", "Cu", "Cu", "Cu", "Cu", "Cu", "Cu", "Cu", "Cu", "Cu", "Cu", "Au", "Au", "Au", "Au", "Au", "Au", "Cu", "Cu", "Cu", "Cu", "Cu", "Cu", "Cu", "Cu", "Cu", "Cu", "Cu", "Cu", "Cu", "Cu", "Cu", "Cu", "Cu", "Cu", "Au", "Au", "Au", "Au", "Au", "Au", "Cu", "Cu", "Cu", "Cu", "Cu", "Cu", "Cu", "Cu", "Cu", "Cu", "Cu", "Cu", "Cu", "Cu", "Cu", "Cu", "Cu", "Cu", "Au", "Au", "Au", "Au", "Au", "Au"], "positions_angstrom": [[-0.736, 4.888, 5.665], [-6.111, 4.888, 5.665], [-11.485, 4.888, 5.665], [-16.86, 4.888, 5.665], [-22.234, 4.888, 5.665], [-4.64, 2.401, 5.665], [-10.015, 2.401, 5.665], [-15.389, 2.401, 5.665], [-20.764, 2.401, 5.665], [-26.138, 2.401, 5.665], [-0.895, 3.124, 5.5], [-6.269, 3.124, 5.5], [-11.644, 3.124, 5.5], [-17.018, 3.124, 5.5], [-22.393, 3.124, 5.5], [-4.481, 0.638, 5.5], [-9.856, 0.638, 5.5], [-15.23, 0.638, 5.5], [-20.605, 0.638, 5.5], [-25.979, 0.638, 5.5], [-3.575, 0.017, 6.987], [-8.949, 0.017, 6.987], [-14.324, 0.017, 6.987], [-19.698, 0.017, 6.987], [-25.073, 0.017, 6.987], [-3.582, 3.092, 7.018], [-8.956, 3.092, 7.018], [-14.33, 3.092, 7.018], [-19.705, 3.092, 7.018], [-25.079, 3.092, 7.018], [-1.8, 2.504, 6.987], [-7.175, 2.504, 6.987], [-12.549, 2.504, 6.987], [-17.924, 2.504, 6.987], [-23.298, 2.504, 6.987], [-1.794, 0.606, 7.019], [-7.168, 0.606, 7.019], [-12.542, 0.606, 7.019], [-17.917, 0.606, 7.019], [-23.291, 0.606, 7.019], [-0.896, 0.004, 8.59], [-6.27, 0.004, 8.59], [-11.645, 0.004, 8.59], [-17.019, 0.004, 8.59], [-22.394, 0.004, 8.59], [-0.896, 3.078, 8.59], [-6.27, 3.078, 8.59], [-11.645, 3.078, 8.59], [-17.019, 3.078, 8.59], [-22.394, 3.078, 8.59], [-4.479, 2.49, 8.59], [-9.853, 2.49, 8.59], [-15.228, 2.49, 8.59], [-20.602, 2.49, 8.59], [-25.976, 2.49, 8.59], [-4.479, 0.592, 8.59], [-9.853, 0.592, 8.59], [-15.228, 0.592, 8.59], [-20.602, 0.592, 8.59], [-25.976, 0.592, 8.59], [-3.597, -0.003, 10.15], [-8.944, -0.012, 10.127], [-14.326, 0.03, 10.127], [-19.707, 0.003, 10.138], [-25.086, -0.012, 10.129], [-1.803, 2.484, 10.134], [-7.15, 2.472, 10.144], [-12.541, 2.508, 10.135], [-17.912, 2.505, 10.142], [-23.3, 2.471, 10.121], [-3.596, 3.07, 10.157], [-8.942, 3.063, 10.133], [-14.33, 3.108, 10.132], [-19.702, 3.081, 10.121], [-25.086, 3.066, 10.133], [-1.807, 0.587, 10.135], [-7.152, 0.573, 10.151], [-12.54, 0.612, 10.126], [-17.918, 0.607, 10.137], [-23.294, 0.576, 10.133], [-0.918, -0.01, 11.695], [-6.271, -0.034, 11.733], [-11.627, 0.028, 11.674], [-17.007, 0.049, 11.69], [-22.4, -0.04, 11.692], [-4.465, 2.476, 11.749], [-9.849, 2.456, 11.678], [-15.221, 2.561, 11.707], [-20.619, 2.473, 11.653], [-25.996, 2.465, 11.684], [-0.892, 3.078, 11.684], [-6.253, 3.05, 11.721], [-11.608, 3.12, 11.671], [-17.006, 3.134, 11.708], [-22.393, 3.047, 11.67], [-4.492, 0.584, 11.73], [-9.852, 0.573, 11.678], [-15.241, 0.676, 11.666], [-20.619, 0.591, 11.701], [-26.019, 0.582, 11.67], [-3.564, 4.957, 13.24], [-8.96, 4.876, 13.185], [-14.269, 5.091, 13.144], [-19.681, 4.984, 13.218], [-25.113, 4.909, 13.153], [-3.511, 3.116, 13.227], [-8.935, 3.017, 13.19], [-14.26, 3.247, 13.144], [-19.675, 3.133, 13.097], [-25.054, 3.067, 13.148], [-1.775, 2.48, 13.216], [-7.186, 2.388, 13.201], [-12.548, 2.571, 13.178], [-17.928, 2.536, 13.223], [-23.331, 2.402, 13.167], [-1.821, 0.632, 13.201], [-7.246, 0.548, 13.191], [-12.538, 0.731, 13.124], [-17.924, 0.672, 13.197], [-23.371, 0.542, 13.155], [-25.358, 8.121, 15.147], [-47.805, 5.341, 15.598], [-34.386, 8.114, 15.644], [-29.883, 5.667, 15.626], [-43.513, 7.497, 15.662], [-38.824, 5.79, 15.01], [-27.558, 6.925, 15.561], [-49.946, 4.523, 14.894], [-36.642, 7.158, 14.817], [-32.023, 4.462, 15.53], [-45.64, 6.393, 15.443], [-41.382, 3.564, 15.115], [-25.373, 5.714, 15.61], [-47.748, 7.809, 14.619], [-34.253, 5.609, 15.265], [-29.859, 8.168, 15.393], [-43.552, 5.068, 14.692], [-38.899, 8.305, 15.584], [-27.58, 4.443, 15.026], [-49.86, 7.026, 15.684], [-36.631, 4.643, 15.617], [-32.106, 6.954, 15.224], [-45.63, 3.92, 15.697], [-41.357, 6.09, 15.57], [-26.801, 5.559, 17.678], [-49.148, 8.098, 17.807], [-35.688, 5.625, 17.74], [-31.245, 8.102, 17.647], [-44.667, 5.547, 17.664], [-40.244, 7.918, 17.633], [-28.991, 4.364, 17.608], [-24.553, 6.807, 17.746], [-37.978, 4.262, 17.805], [-33.479, 6.853, 17.628], [-46.927, 4.347, 17.819], [-42.412, 6.72, 17.834], [-26.745, 8.086, 17.574], [-49.194, 5.588, 17.749], [-35.773, 8.098, 17.729], [-31.27, 5.635, 17.707], [-44.684, 8.022, 17.844], [-40.153, 5.454, 17.722], [-29.011, 6.864, 17.721], [-24.511, 4.307, 17.562], [-37.948, 6.746, 17.408], [-33.494, 4.376, 17.708], [-46.95, 6.834, 17.64], [-42.449, 4.228, 17.497], [-28.231, 8.043, 19.907], [-50.624, 5.557, 19.907], [-37.188, 8.043, 19.907], [-32.71, 5.557, 19.907], [-46.146, 8.043, 19.907], [-41.667, 5.557, 19.907], [-25.992, 4.314, 19.907], [-48.385, 6.8, 19.907], [-34.949, 4.314, 19.907], [-30.47, 6.8, 19.907], [-43.906, 4.314, 19.907], [-39.428, 6.8, 19.907], [-28.231, 5.557, 19.907], [-50.624, 8.043, 19.907], [-37.188, 5.557, 19.907], [-32.71, 8.043, 19.907], [-46.146, 5.557, 19.907], [-41.667, 8.043, 19.907], [-25.992, 6.8, 19.907], [-48.385, 4.314, 19.907], [-34.949, 6.8, 19.907], [-30.47, 4.314, 19.907], [-43.906, 6.8, 19.907], [-39.428, 4.314, 19.907], [-25.245, 8.043, 22.052], [-47.639, 5.557, 22.052], [-34.202, 8.043, 22.052], [-29.724, 5.557, 22.052], [-43.16, 8.043, 22.052], [-38.681, 5.557, 22.052], [-27.484, 6.8, 22.052], [-49.878, 4.314, 22.052], [-36.442, 6.8, 22.052], [-31.963, 4.314, 22.052], [-45.399, 6.8, 22.052], [-40.92, 4.314, 22.052], [-25.245, 5.557, 22.052], [-47.639, 8.043, 22.052], [-34.202, 5.557, 22.052], [-29.724, 8.043, 22.052], [-43.16, 5.557, 22.052], [-38.681, 8.043, 22.052], [-27.484, 4.314, 22.052], [-49.878, 6.8, 22.052], [-36.442, 4.314, 22.052], [-31.963, 6.8, 22.052], [-45.399, 4.314, 22.052], [-40.92, 6.8, 22.052]]}, "run_times": ["search of a film's placings with PET-MAD (216 atoms): 161 s on 16 vCPUs (Intel Xeon).", "r²SCAN+rVV10 relaxation of a slab, 5 runs (96 to 216 atoms): 163 to 2,268 s each on 16 vCPUs (Intel Xeon).", "r²SCAN+rVV10 levels of a slab (216 atoms): 296 s on 16 vCPUs (Intel Xeon)."]}